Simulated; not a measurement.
{"formula": "Rb3NaPbO4", "space_group": "P2_1/c", "property": "elastic stiffness", "method": {"name": "r²SCAN, from the stresses under strains of about 1% with the atoms relaxed, at 0 K", "program": "dft", "known_error": "In our tests of r²SCAN on semiconductors and insulators without moments, the bulk modulus was typically 6% from the measured one (167 crystals), and the shear modulus 4%, mostly too high (57)."}, "notes": ["The constants are the independent ones, in Voigt's notation, with x along a and y in the plane of a and b.", "The first three moduli are a polycrystal's, as Hill's means of Reuss's and Voigt's bounds, and they give the sound speeds and the Debye temperature. The hydrostatic bulk modulus is a single crystal's, in the limit of zero pressure. The minimum conductivity is Cahill's estimate of what vibrations alone would carry in the same solid fully disordered, at high temperature, and isn't the crystal's.", "An elastically stable crystal can still have unstable vibrations.", "The values leave out spin–orbit coupling.", "The remaining notes are on the crystal's structure and ground state.", "The gap in r²SCAN is typically 20 to 30% too narrow, by our tests."], "values": {"bulk_modulus_GPa": 34.0, "shear_modulus_GPa": 16.0, "young_modulus_GPa": 41.5, "poisson_ratio": 0.3, "elastically_stable": true, "elastic_constants_GPa": {"C11": 54.4, "C12": 22.6, "C13": 23.9, "C22": 48.9, "C23": 23.1, "C33": 65.9, "C44": 15.3, "C55": 15.5, "C66": 17.6, "C15": 2.1, "C25": -3.3, "C35": 1.3, "C46": -2.4}, "density_g_per_cm3": 4.84, "hydrostatic_bulk_modulus_GPa": 33.7, "bulk_modulus_bounds_GPa": [33.7, 34.3], "shear_modulus_bounds_GPa": [15.7, 16.3], "universal_anisotropy_index": 0.21, "bulk_over_shear_modulus": 2.12, "young_moduli_along_x_y_z_GPa": [40.2, 35.2, 50.8], "linear_compressibilities_along_x_y_z_per_TPa": [10.0, 12.5, 7.15], "longitudinal_sound_speed_km_per_s": 3.38, "transverse_sound_speed_km_per_s": 1.82, "mean_sound_speed_km_per_s": 2.03, "debye_temperature_K": 219, "minimum_lattice_thermal_conductivity_W_per_m_K": 0.51}, "structure": {"cell": {"a": 11.003, "b": 6.65, "c": 11.125, "beta": 111.82}, "sites": [["Rb", "4e", 0.0305, 0.1798, 0.1696], ["Rb", "4e", 0.3172, 0.6201, 0.892], ["Rb", "4e", 0.4578, 0.1097, 0.8137], ["Na", "4e", 0.1244, 0.6194, 0.1094], ["Pb", "4e", 0.2406, 0.1445, 0.9903], ["O", "4e", 0.1043, 0.1222, 0.4529], ["O", "4e", 0.2052, 0.0078, 0.8119], ["O", "4e", 0.2254, 0.5754, 0.6169], ["O", "4e", 0.4293, 0.2385, 0.5562]], "relaxed_in": "r²SCAN", "starting_structure": "a calculated one from the Materials Project"}, "ground_state": {"method": "r²SCAN", "program": "dft", "energy_above_hull_meV_per_atom": 0, "magnetic_order": "none"}, "run_times": {"this_property": ["r²SCAN relaxation in a fixed cell for the elastic constants, 9 runs (36 atoms, 32 k-points): from 32 s (4 steps) to 94 s (5 steps) on 16 vCPUs, summing to 8.9 min."]}}